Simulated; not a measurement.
{"subject": "A step of wet etching: the Si–O bond of Si(OH)₃–OSiH₃, attacked in water by water, helped by H₂PO₄⁻, with 3 further water molecules", "context": "The cluster is a free molecule that stands for one site of SiO₂, with no lattice to hold it. The etchant is met in phosphate buffers. Clusters and etchants are crossed systematically, so this needn't be a workable etch, and one step's rate isn't a film's etch rate.", "cluster_smiles": "O[Si:1](O)(O)[O:2][SiH3]", "etchant_smiles": "[OH2:3].[O-]P(O)(O)=O", "numbered_atoms": "1 is the centre, 2 leaves it, and 3 or an atom like it attacks. Protons on N, O, S and halogens are free to move, so the names are of the starting forms.", "total_charge": -1, "method": {"search": "A learned potential (OrbMol-v2), with a correction for the solvent that we fitted to DFT, searched at random for the complexes, intermediates and saddles, with protons passing directly or by way of the other molecules. It kept only paths on which the named etchant breaks the named bond, though a water may bind the centre too, and which leave the cluster's other bonds whole. So an attack by another of the molecules, on another bond or on a capping group may be faster. Most of that search ran on a quicker network that we taught to copy the potential, which then refined the lowest. All structures are closed shells, so no path by way of radicals, or of the solid's own electrons and holes, was searched.", "structures_and_vibrations": "B3LYP-D4 in PySCF, in a C-PCM continuum of water with SMD's radii (but at least 2 Å for metals), then converged the lowest candidates, followed each saddle downhill to both its ends by relaxations in short steps, and gave the vibrations, by differences of its forces. Its basis is def2-SVP on H to F, and def2-TZVP on heavier atoms without the main groups' f functions, with diffuse functions on N, chalcogens and halogens. Every structure, vibration and energy here is from DFT or beyond. ", "energies": "Final energies are single points by PySCF, in the def2-TZVPD basis with density fitting, in SMD's continuum of water at 25 °C, with SMD18's radii for Br and I and at least 2 Å for each metal. Elements past Kr have def2's scalar-relativistic core potentials, and there is no other relativity, no spin–orbit coupling and no counterpoise correction. The second continuum is C-PCM, with 1.2 times the van der Waals radii (1.32 Å for H, and at least 2.4 Å for metals) and no surface tensions. The values in a vacuum are on the same structures. There most ions with two or more negative charges don't bind their last electrons, which only the basis holds in. CCSD(T) is a composite estimate of its basis limit in a vacuum, with ωB97M-V's solvation energy added: Hartree–Fock in quadruple zeta, MP2's correlation extrapolated from triple and quadruple zeta (both by PySCF), and Psi4's DLPNO-CCSD(T) less its local MP2 in triple zeta, with its normal cut-offs, but for a tight one on pairs and looser ones on triples. The bases are jun-cc-pV(n+d)Z for H, B to F and Al to Cl, cc-pwCVnZ for the d block, and aug-cc-pwCVnZ less its highest diffuse shell for the heavier p block, with core potentials from Cu on. The d block's outer cores and the heavier p block's d shells are correlated, and other cores are frozen. On 14 small reactions of ours, the local approximation was 0.014 eV (0.6% of their mean size) from canonical CCSD(T) on average, and at most 0.04 eV (3%), and bound every complex a little too weakly.", "charges_and_bond_orders": "Charges, Wiberg's bond orders (both in intrinsic atomic orbitals) and frontier levels are ωB97M-V's in SMD. Atoms are numbered by their lines in that point's own structure, and angles are in degrees.", "free_energies": "A free energy adds to each method's energy the zero-point and thermal terms of a rigid rotor and harmonic oscillator, with Grimme's free-rotor entropy for soft modes, at 1 mol/L. Each state is the lowest arrangement that was found for it, with no symmetry number or entropy of conformers, so values are for one bond. Changes of conformer and of hydrogen bonds, the moves of protons away from an intermediate's centre or within the reactants' and products' complexes, and a metal's uptake of water are all taken to be fast.", "barriers_and_rates": "The barrier is the largest rise in free energy along the path, from the separate reactants, their complex, or any intermediate that is reached before that rise's top. B3LYP-D4, with estimated thermal terms, judges which minima off the path are so reached. But where such a minimum seemed deep enough to raise the barrier, and its way in lay within about 30 kJ/mol of that top, ωB97M-V at 25 °C settles it for all methods. Every method's barrier is along the path that is lowest by ωB97M-V, which needn't be its own lowest. Rates are Eyring's, with no tunnelling or recrossing. The continuum is that of pure water at 25 °C at every temperature, which is a rough stand-in for a hot or concentrated bath, and its own entropy is counted in the energy. Bringing molecules together costs a gas's entropy here, so a barrier from the separate reactants probably grows too fast with temperature, by roughly 15 kJ/mol in 100 K, and these rates give no reliable activation energy."}, "known_errors": "These calculations missed their check against measurements, in every method. On 31 measured rates of molecules in water, ωB97M-V's barriers are 13 kJ/mol (17%) off on average, which is over a hundredfold in rate. It orders 49 of 53 clearly different pairs of molecules' rates rightly, but its differences are about as far off as the measured ones are large. Against 19 etch rates of Si, Ge and their compounds, each taken as one site's barrier, it's 27 kJ/mol (30%) off, and orders only 16 of 21 clear pairs rightly, so it doesn't predict selectivities. Its 22 activation energies are 30 kJ/mol (51%) too low on average. No molecule tested an oxidation, fluoride's attack on Si, or any bond of Si or Ge but Si–O, and nothing tested HfO₂, ZrO₂, a low-k film or any III–V compound but AlN. For Si–O bonds, ωB97M-V's barriers are 13 kJ/mol (19%) too high on average for four methylsiloxanes with H₃O⁺ and OH⁻, but 30 (30%) too low against six etch rates of silica. Water's own path also runs in such a bath, so a barrier above water's doesn't mean that this etchant slows the step. In our own tests, three new searches in place of the one, with an earlier and less thorough way of following them up, moved 102 barriers by 4 kJ/mol (6%) on average, 13 of them by over 10, and by at most 26. Converging and vibrating the structures again in a triple-zeta basis on every atom moved 21 smaller cases' barriers by 1.2 kJ/mol (1.4%) on average, and by at most 4. The forces leave out the grid's response. Adding it, on a finer grid, moved 34 structures' free energies by 0.3 kJ/mol on average (0.4% of a typical barrier), and by at most 3.", "separate_reactants": {"about": "The zero of every level is the cluster alone at 1 mol/L, and the etchant together with its waters at 1 mol/L, each in the continuum.", "cluster": {"centre": "Si2", "centre's_charge": 1.97, "centre's_neighbours": [{"atoms": "Si2–O5", "group": "O(Si), which leaves", "length_ang": 1.618, "bond_order": 0.72, "charge": -1.03, "hydrogen_bonds_accepted": 0}, {"atoms": "Si2–O1", "group": "OH", "length_ang": 1.633, "bond_order": 0.75, "charge": -0.91, "hydrogen_bonds_accepted": 0, "angle_from_the_leaving_atom": 112}, {"atoms": "Si2–O3", "group": "OH", "length_ang": 1.638, "bond_order": 0.75, "charge": -0.92, "hydrogen_bonds_accepted": 0, "angle_from_the_leaving_atom": 105}, {"atoms": "Si2–O4", "group": "OH", "length_ang": 1.633, "bond_order": 0.75, "charge": -0.91, "hydrogen_bonds_accepted": 0, "angle_from_the_leaving_atom": 112}], "highest_filled_eV": -11.136, "lowest_empty_eV": 0.59}, "etchant_with_its_waters": {"molecules": "H₂PO₄⁻ + 4 H₂O", "highest_filled_eV": -10.223}}, "mechanism": "associative: the centre takes a new group, and the bond breaks afterwards", "lowest_path_found": [{"point": "the reactants' complex", "molecules": "Si₂H₆O₄ + H₂PO₄⁻ + 4 H₂O", "free_energy_at_25_C_kJ_per_mol": {"ωB97M-V": 11.6, "PBE0-D3(BJ)": 3.6, "r²SCAN-D4": 3.6, "LC-ωPBE-D3(BJ)": 10.7, "ωB97M-V in C-PCM": 9.3}, "energy_without_thermal_terms_by_ωB97M-V_kJ_per_mol": -53.4, "centre": "Si2", "centre's_charge": 1.93, "centre's_neighbours": [{"atoms": "Si2–O5", "group": "O(Si), which leaves", "length_ang": 1.617, "bond_order": 0.74, "charge": -1.01, "hydrogen_bonds_accepted": 0}, {"atoms": "Si2–O1", "group": "OH", "length_ang": 1.629, "bond_order": 0.78, "charge": -0.94, "hydrogen_bonds_accepted": 0, "angle_from_the_leaving_atom": 108}, {"atoms": "Si2–O3", "group": "OH", "length_ang": 1.646, "bond_order": 0.72, "charge": -0.91, "hydrogen_bonds_accepted": 1, "angle_from_the_leaving_atom": 107}, {"atoms": "Si2–O4", "group": "OH", "length_ang": 1.64, "bond_order": 0.74, "charge": -0.92, "hydrogen_bonds_accepted": 1, "angle_from_the_leaving_atom": 109}]}, {"point": "saddle 1", "what": "Between the two ends of its descents, Si2–O14 forms.", "unstable_mode_per_cm": "122i", "that_mode_mostly_changes": ["Si2–O14"], "free_energy_at_25_C_kJ_per_mol": {"ωB97M-V": 49.4, "PBE0-D3(BJ)": 51.8, "r²SCAN-D4": 46.8, "LC-ωPBE-D3(BJ)": 52.2, "ωB97M-V in C-PCM": 49.3}, "energy_without_thermal_terms_by_ωB97M-V_kJ_per_mol": -19.5, "centre": "Si2", "centre's_charge": 1.89, "centre's_neighbours": [{"atoms": "Si2–O5", "group": "O(Si), which leaves", "length_ang": 1.681, "bond_order": 0.64, "charge": -1.03, "hydrogen_bonds_accepted": 0}, {"atoms": "Si2–O1", "group": "OH", "length_ang": 1.644, "bond_order": 0.74, "charge": -0.9, "hydrogen_bonds_accepted": 1, "angle_from_the_leaving_atom": 98}, {"atoms": "Si2–O3", "group": "OH", "length_ang": 1.661, "bond_order": 0.7, "charge": -0.88, "hydrogen_bonds_accepted": 1, "angle_from_the_leaving_atom": 100}, {"atoms": "Si2–O4", "group": "OH", "length_ang": 1.655, "bond_order": 0.74, "charge": -0.91, "hydrogen_bonds_accepted": 0, "angle_from_the_leaving_atom": 100}, {"atoms": "Si2–O14", "group": "OH₂", "length_ang": 2.259, "bond_order": 0.22, "charge": -0.74, "hydrogen_bonds_accepted": 0, "angle_from_the_leaving_atom": 177}]}, {"point": "intermediate 1", "what": "an adduct", "molecules": "Si₂H₈O₅ + H₂PO₄⁻ + 3 H₂O", "free_energy_at_25_C_kJ_per_mol": {"ωB97M-V": 42.7, "PBE0-D3(BJ)": 41.9, "r²SCAN-D4": 38.2, "LC-ωPBE-D3(BJ)": 40.8, "ωB97M-V in C-PCM": 42.0}, "energy_without_thermal_terms_by_ωB97M-V_kJ_per_mol": -22.0, "centre": "Si2", "centre's_charge": 1.87, "centre's_neighbours": [{"atoms": "Si2–O5", "group": "O(Si), which leaves", "length_ang": 1.721, "bond_order": 0.59, "charge": -1.04, "hydrogen_bonds_accepted": 0}, {"atoms": "Si2–O1", "group": "OH", "length_ang": 1.666, "bond_order": 0.7, "charge": -0.9, "hydrogen_bonds_accepted": 1, "angle_from_the_leaving_atom": 94}, {"atoms": "Si2–O3", "group": "OH", "length_ang": 1.69, "bond_order": 0.66, "charge": -0.87, "hydrogen_bonds_accepted": 1, "angle_from_the_leaving_atom": 93}, {"atoms": "Si2–O4", "group": "OH", "length_ang": 1.67, "bond_order": 0.71, "charge": -0.92, "hydrogen_bonds_accepted": 0, "angle_from_the_leaving_atom": 95}, {"atoms": "Si2–O14", "group": "OH₂", "length_ang": 1.916, "bond_order": 0.39, "charge": -0.72, "hydrogen_bonds_accepted": 0, "angle_from_the_leaving_atom": 178}]}, {"point": "saddle 2", "what": "Between the two ends of its descents, H29 moves from O14 to O8.", "unstable_mode_per_cm": "565i", "that_mode_mostly_changes": ["O14–H29", "O8–H29"], "free_energy_at_25_C_kJ_per_mol": {"ωB97M-V": 52.8, "PBE0-D3(BJ)": 49.7, "r²SCAN-D4": 43.1, "LC-ωPBE-D3(BJ)": 49.4, "ωB97M-V in C-PCM": 50.5}, "energy_without_thermal_terms_by_ωB97M-V_kJ_per_mol": -9.9, "centre": "Si2", "centre's_charge": 1.86, "centre's_neighbours": [{"atoms": "Si2–O5", "group": "O(Si), which leaves", "length_ang": 1.754, "bond_order": 0.55, "charge": -1.02, "hydrogen_bonds_accepted": 1}, {"atoms": "Si2–O1", "group": "OH", "length_ang": 1.67, "bond_order": 0.71, "charge": -0.9, "hydrogen_bonds_accepted": 0, "angle_from_the_leaving_atom": 91}, {"atoms": "Si2–O3", "group": "OH", "length_ang": 1.694, "bond_order": 0.66, "charge": -0.86, "hydrogen_bonds_accepted": 1, "angle_from_the_leaving_atom": 91}, {"atoms": "Si2–O4", "group": "OH", "length_ang": 1.689, "bond_order": 0.66, "charge": -0.87, "hydrogen_bonds_accepted": 2, "angle_from_the_leaving_atom": 92}, {"atoms": "Si2–O14", "group": "OH", "length_ang": 1.828, "bond_order": 0.48, "charge": -0.8, "hydrogen_bonds_accepted": 1, "angle_from_the_leaving_atom": 177}], "other_changing_bonds": [{"atoms": "O8–H29", "length_ang": 1.162, "bond_order": 0.46}, {"atoms": "O14–H29", "length_ang": 1.256, "bond_order": 0.37}]}, {"point": "intermediate 2", "what": "an adduct", "molecules": "Si₂H₇O₅⁻ + H₃PO₄ + 3 H₂O", "free_energy_at_25_C_kJ_per_mol": {"ωB97M-V": 52.1, "PBE0-D3(BJ)": 47.1, "r²SCAN-D4": 42.5, "LC-ωPBE-D3(BJ)": 49.2, "ωB97M-V in C-PCM": 42.1}, "energy_without_thermal_terms_by_ωB97M-V_kJ_per_mol": -17.6, "centre": "Si2", "centre's_charge": 1.86, "centre's_neighbours": [{"atoms": "Si2–O5", "group": "O(Si), which leaves", "length_ang": 1.775, "bond_order": 0.53, "charge": -1.02, "hydrogen_bonds_accepted": 1}, {"atoms": "Si2–O1", "group": "OH", "length_ang": 1.777, "bond_order": 0.54, "charge": -0.86, "hydrogen_bonds_accepted": 1, "angle_from_the_leaving_atom": 176}, {"atoms": "Si2–O3", "group": "OH", "length_ang": 1.693, "bond_order": 0.66, "charge": -0.88, "hydrogen_bonds_accepted": 1, "angle_from_the_leaving_atom": 91}, {"atoms": "Si2–O4", "group": "OH", "length_ang": 1.679, "bond_order": 0.7, "charge": -0.91, "hydrogen_bonds_accepted": 0, "angle_from_the_leaving_atom": 90}, {"atoms": "Si2–O15", "group": "OH", "length_ang": 1.702, "bond_order": 0.64, "charge": -0.85, "hydrogen_bonds_accepted": 1, "angle_from_the_leaving_atom": 90}]}, {"point": "saddle 3", "what": "Between the two ends of its descents, Si2–O5 breaks and H26 moves from O10 to O5.", "unstable_mode_per_cm": "606i", "that_mode_mostly_changes": ["O5–H26", "O10–H26"], "free_energy_at_25_C_kJ_per_mol": {"ωB97M-V": 57.1, "PBE0-D3(BJ)": 54.5, "r²SCAN-D4": 48.7, "LC-ωPBE-D3(BJ)": 52.9, "ωB97M-V in C-PCM": 52.7}, "energy_without_thermal_terms_by_ωB97M-V_kJ_per_mol": 9.7, "centre": "Si2", "centre's_charge": 1.86, "centre's_neighbours": [{"atoms": "Si2–O5", "group": "O(Si), which leaves", "length_ang": 1.879, "bond_order": 0.42, "charge": -0.92, "hydrogen_bonds_accepted": 1}, {"atoms": "Si2–O1", "group": "OH", "length_ang": 1.676, "bond_order": 0.69, "charge": -0.9, "hydrogen_bonds_accepted": 0, "angle_from_the_leaving_atom": 84}, {"atoms": "Si2–O3", "group": "OH", "length_ang": 1.68, "bond_order": 0.68, "charge": -0.9, "hydrogen_bonds_accepted": 1, "angle_from_the_leaving_atom": 90}, {"atoms": "Si2–O4", "group": "OH", "length_ang": 1.689, "bond_order": 0.66, "charge": -0.87, "hydrogen_bonds_accepted": 1, "angle_from_the_leaving_atom": 86}, {"atoms": "Si2–O14", "group": "OH", "length_ang": 1.734, "bond_order": 0.61, "charge": -0.96, "hydrogen_bonds_accepted": 0, "angle_from_the_leaving_atom": 176}], "other_changing_bonds": [{"atoms": "O5–H26", "length_ang": 1.23, "bond_order": 0.38}, {"atoms": "O10–H26", "length_ang": 1.178, "bond_order": 0.44}], "other_imaginary_modes_counted_as_real_per_cm": ["16i"]}, {"point": "the products' complex", "molecules": "SiH₄O₄ + H₂PO₄⁻ + SiH₄O + 3 H₂O", "free_energy_at_25_C_kJ_per_mol": {"ωB97M-V": 26.3, "PBE0-D3(BJ)": 17.3, "r²SCAN-D4": 16.0, "LC-ωPBE-D3(BJ)": 25.0, "ωB97M-V in C-PCM": 25.0}, "energy_without_thermal_terms_by_ωB97M-V_kJ_per_mol": -36.9, "centre": "Si2", "centre's_charge": 1.94, "centre's_neighbours": [{"atoms": "Si2–O5", "group": "OH(Si), which leaves", "length_ang": 3.696, "bond_order": 0, "charge": -0.88, "hydrogen_bonds_accepted": 2}, {"atoms": "Si2–O1", "group": "OH", "length_ang": 1.637, "bond_order": 0.75, "charge": -0.91, "hydrogen_bonds_accepted": 0}, {"atoms": "Si2–O3", "group": "OH", "length_ang": 1.642, "bond_order": 0.73, "charge": -0.91, "hydrogen_bonds_accepted": 1}, {"atoms": "Si2–O4", "group": "OH", "length_ang": 1.626, "bond_order": 0.78, "charge": -0.93, "hydrogen_bonds_accepted": 0}, {"atoms": "Si2–O15", "group": "OH", "length_ang": 1.639, "bond_order": 0.73, "charge": -0.91, "hydrogen_bonds_accepted": 1}]}], "barrier": {"at_25_C_kJ_per_mol": {"ωB97M-V": 57.1, "PBE0-D3(BJ)": 54.5, "r²SCAN-D4": 48.7, "LC-ωPBE-D3(BJ)": 52.9, "ωB97M-V in C-PCM": 52.7}, "range_over_the_methods_kJ_per_mol": 8.4, "that_range_as_percent_of_ωB97M-V's_barrier": 15, "by_ωB97M-V_it_runs": "from the separate reactants to saddle 3", "its_parts_by_ωB97M-V_kJ_per_mol": {"energy_in_a_vacuum": -39.3, "the_continuum": 49.0, "zero_point_energy": -4.6, "thermal_enthalpy": 0.6, "minus_T_times_entropy": 51.5}, "the_same_rise_by_the_structures'_B3LYP-D4_kJ_per_mol": 57.7}, "rates": [{"celsius": 25, "barrier_by_ωB97M-V_kJ_per_mol": 57.1, "log10_of_the_rate_per_second_with_1_mol_per_L_of_etchant": {"ωB97M-V": 2.8, "PBE0-D3(BJ)": 3.2, "r²SCAN-D4": 4.3, "LC-ωPBE-D3(BJ)": 3.5, "ωB97M-V in C-PCM": 3.6}, "log10_of_the_dilute_rate_constant_from_the_separate_reactants_by_ωB97M-V_L_per_mol_s": 2.8}, {"celsius": 80, "barrier_by_ωB97M-V_kJ_per_mol": 67.2, "log10_of_the_rate_per_second_with_1_mol_per_L_of_etchant": {"ωB97M-V": 2.9, "PBE0-D3(BJ)": 3.3, "r²SCAN-D4": 4.2, "LC-ωPBE-D3(BJ)": 3.5, "ωB97M-V in C-PCM": 3.6}}, {"celsius": 160, "barrier_by_ωB97M-V_kJ_per_mol": 82.0, "log10_of_the_rate_per_second_with_1_mol_per_L_of_etchant": {"ωB97M-V": 3.1, "PBE0-D3(BJ)": 3.4, "r²SCAN-D4": 4.0, "LC-ωPBE-D3(BJ)": 3.3, "ωB97M-V in C-PCM": 3.4}}], "another_path": {"mechanism": "associative: the centre takes a new group, and the bond breaks afterwards", "points": ["the reactants' complex", "saddle 1", "intermediate 1", "saddle 2", "intermediate 2", {"point": "saddle 4", "what": "Between the two ends of its descents, H26 moves from O10 to O5.", "unstable_mode_per_cm": "610i", "that_mode_mostly_changes": ["O5–H26", "O10–H26"], "free_energy_at_25_C_kJ_per_mol": {"ωB97M-V": 60.8, "PBE0-D3(BJ)": 56.8, "r²SCAN-D4": 51.7, "LC-ωPBE-D3(BJ)": 57.7, "ωB97M-V in C-PCM": 53.5}, "energy_without_thermal_terms_by_ωB97M-V_kJ_per_mol": 2.1, "note": "By ωB97M-V, with the thermal terms, it lies under a neighbouring minimum, and so is no barrier from that side.", "centre": "Si2", "centre's_charge": 1.87, "centre's_neighbours": [{"atoms": "Si2–O5", "group": "O(Si), which leaves", "length_ang": 1.876, "bond_order": 0.42, "charge": -0.92, "hydrogen_bonds_accepted": 1}, {"atoms": "Si2–O1", "group": "OH", "length_ang": 1.677, "bond_order": 0.69, "charge": -0.9, "hydrogen_bonds_accepted": 0, "angle_from_the_leaving_atom": 85}, {"atoms": "Si2–O3", "group": "OH", "length_ang": 1.675, "bond_order": 0.69, "charge": -0.9, "hydrogen_bonds_accepted": 1, "angle_from_the_leaving_atom": 90}, {"atoms": "Si2–O4", "group": "OH", "length_ang": 1.696, "bond_order": 0.64, "charge": -0.86, "hydrogen_bonds_accepted": 1, "angle_from_the_leaving_atom": 85}, {"atoms": "Si2–O14", "group": "OH", "length_ang": 1.731, "bond_order": 0.62, "charge": -0.96, "hydrogen_bonds_accepted": 0, "angle_from_the_leaving_atom": 176}], "other_changing_bonds": [{"atoms": "O5–H26", "length_ang": 1.214, "bond_order": 0.4}, {"atoms": "O10–H26", "length_ang": 1.191, "bond_order": 0.43}]}, {"point": "intermediate 3", "what": "an adduct", "molecules": "Si₂H₈O₅ + H₂PO₄⁻ + 3 H₂O", "free_energy_at_25_C_kJ_per_mol": {"ωB97M-V": 64.3, "PBE0-D3(BJ)": 63.3, "r²SCAN-D4": 60.3, "LC-ωPBE-D3(BJ)": 63.5, "ωB97M-V in C-PCM": 59.0}, "energy_without_thermal_terms_by_ωB97M-V_kJ_per_mol": -2.1, "centre": "Si2", "centre's_charge": 1.88, "centre's_neighbours": [{"atoms": "Si2–O5", "group": "OH(Si), which leaves", "length_ang": 1.994, "bond_order": 0.33, "charge": -0.85, "hydrogen_bonds_accepted": 0}, {"atoms": "Si2–O1", "group": "OH", "length_ang": 1.668, "bond_order": 0.7, "charge": -0.9, "hydrogen_bonds_accepted": 0, "angle_from_the_leaving_atom": 81}, {"atoms": "Si2–O3", "group": "OH", "length_ang": 1.66, "bond_order": 0.71, "charge": -0.9, "hydrogen_bonds_accepted": 1, "angle_from_the_leaving_atom": 88}, {"atoms": "Si2–O4", "group": "OH", "length_ang": 1.682, "bond_order": 0.66, "charge": -0.87, "hydrogen_bonds_accepted": 1, "angle_from_the_leaving_atom": 83}, {"atoms": "Si2–O14", "group": "OH", "length_ang": 1.708, "bond_order": 0.65, "charge": -0.95, "hydrogen_bonds_accepted": 0, "angle_from_the_leaving_atom": 176}]}, {"point": "saddle 5", "what": "Between the two ends of its descents, Si2–O5 breaks.", "unstable_mode_per_cm": "144i", "that_mode_mostly_changes": ["Si2–O5"], "free_energy_at_25_C_kJ_per_mol": {"ωB97M-V": 66.5, "PBE0-D3(BJ)": 68.1, "r²SCAN-D4": 64.5, "LC-ωPBE-D3(BJ)": 68.3, "ωB97M-V in C-PCM": 65.0}, "energy_without_thermal_terms_by_ωB97M-V_kJ_per_mol": 0.2, "centre": "Si2", "centre's_charge": 1.9, "centre's_neighbours": [{"atoms": "Si2–O5", "group": "OH(Si), which leaves", "length_ang": 2.245, "bond_order": 0.21, "charge": -0.87, "hydrogen_bonds_accepted": 0}, {"atoms": "Si2–O1", "group": "OH", "length_ang": 1.652, "bond_order": 0.73, "charge": -0.89, "hydrogen_bonds_accepted": 0, "angle_from_the_leaving_atom": 78}, {"atoms": "Si2–O3", "group": "OH", "length_ang": 1.642, "bond_order": 0.74, "charge": -0.9, "hydrogen_bonds_accepted": 1, "angle_from_the_leaving_atom": 84}, {"atoms": "Si2–O4", "group": "OH", "length_ang": 1.666, "bond_order": 0.69, "charge": -0.87, "hydrogen_bonds_accepted": 1, "angle_from_the_leaving_atom": 80}, {"atoms": "Si2–O14", "group": "OH", "length_ang": 1.69, "bond_order": 0.66, "charge": -0.9, "hydrogen_bonds_accepted": 1, "angle_from_the_leaving_atom": 176}]}, "the products' complex"], "barrier_at_25_C_kJ_per_mol": {"ωB97M-V": 66.5, "PBE0-D3(BJ)": 68.1, "r²SCAN-D4": 64.5, "LC-ωPBE-D3(BJ)": 68.3, "ωB97M-V in C-PCM": 65.0}}, "net_reaction": {"about": "That bond's reaction with the neutral reagent, between separate molecules in the continuum with no explicit water, each at 1 mol/L but for water, which is pure. Against eight measured equilibria, ωB97M-V's net reactions are 28 kJ/mol (109%) too favourable for the four in which HF replaces a borate's OH, and 6 (47%) off on average for the rest.", "smiles": "O + O[Si](O)(O)O[SiH3] >> O[SiH3] + O[Si](O)(O)O", "free_energy_at_25_C_kJ_per_mol": {"ωB97M-V": 4.7, "PBE0-D3(BJ)": 5.0, "r²SCAN-D4": 3.9, "LC-ωPBE-D3(BJ)": 6.6, "CCSD(T)": 7.1, "ωB97M-V in C-PCM": 5.4}, "energy_without_thermal_terms_by_ωB97M-V_kJ_per_mol": 17.2}, "other_saddles_or_held_points": {"about": "These are the structures' own B3LYP-D4 energies, with no thermal terms, above the reactants' complex. None is on the paths above.", "list": [{"between": ["the reactants' complex", "intermediate 2"], "is_a_saddle": true, "energy_kJ_per_mol": 68.2, "changing_bonds_ang": ["Si–O 1.88", "O–H 1.13", "O–H 1.30"]}]}, "starts_in_the_search": 9596, "series": ["Si–OSiH₃, with OH or F on the centre, in which what changes is the number of F groups on the centre", "Si–OSiH₃, with OH or OSiH₃ on the centre, in which what changes is the number of OSiH₃ groups on the centre", "Si(OH)₂–OSiH₃, with OH or O⁻ on the centre, in which what changes is the number of O⁻ groups on the centre", "Si(OH)₃ bound to another Si through O, in which what changes is the group that leaves", "Si–OSiH₃, with OH or CH₃ on the centre, in which what changes is the number of CH₃ groups on the centre", "Si–OSiH₃, with OH or H on the centre, in which what changes is the number of H groups on the centre", "Si–OSiH₃, with OH or NH₂ on the centre, in which what changes is the number of NH₂ groups on the centre", "Si(OH)₃ bound to SiH₃ through a bridge, in which what changes is the bridge", "Si(OH)₃–OSiH₃ with each etchant"], "structures_ang": {"the separate cluster": ["O -1.291 1.929 0.038", "Si -0.788 0.436 0.470", "O 0.247 0.451 1.739", "O -2.203 -0.311 0.795", "O 0.019 -0.307 -0.720", "Si 1.414 -0.958 -1.309", "H -0.630 2.605 -0.171", "H -0.037 0.858 2.571", "H -2.192 -1.245 1.052", "H 2.207 0.100 -1.977", "H 2.203 -1.549 -0.201", "H 1.050 -2.008 -2.287"], "the reactants' complex": ["O 0.649 3.110 -0.486", "Si -0.322 1.802 -0.462", "O 0.347 0.533 -1.270", "O -0.687 1.340 1.069", "O -1.691 2.197 -1.228", "Si -3.158 1.710 -1.803", "O -1.107 -1.813 -1.530", "O 3.130 -1.592 2.425", "P 1.888 -1.033 1.815", "O 1.966 -1.067 0.204", "O 0.682 -2.012 2.176", "O 1.524 0.399 2.161", "O -1.659 -1.313 1.164", "O 2.762 2.571 1.113", "O 1.195 -3.247 -1.040", "H 1.468 3.031 0.074", "H -0.672 -0.935 -1.626", "H 0.104 1.003 1.589", "H -3.899 0.989 -0.741", "H -3.907 2.919 -2.213", "H -2.965 0.815 -2.968", "H 1.016 -3.982 -0.434", "H -1.720 -1.894 -2.277", "H 1.009 -0.004 -0.765", "H -0.215 -1.752 1.795", "H -1.606 -1.571 0.217", "H -1.516 -0.342 1.152", "H 2.905 3.217 1.822", "H 2.402 1.764 1.565", "H 0.309 -2.884 -1.278", "H 1.766 -1.961 -0.219"], "saddle 1": ["O 1.251 0.929 -0.484", "Si 0.073 1.589 0.454", "O -1.201 0.592 0.830", "O -0.266 3.207 0.373", "O 0.898 1.550 1.918", "Si 2.405 1.223 2.466", "O 1.037 -1.868 0.126", "O -1.401 -0.561 -2.706", "P -2.021 -1.718 -1.941", "O -2.647 -1.138 -0.584", "O -0.870 -2.731 -1.488", "O -3.075 -2.516 -2.634", "O -0.452 -1.452 2.498", "O -1.042 1.766 -1.503", "O 1.154 0.120 -3.051", "H 1.161 0.754 -1.456", "H -0.992 -0.031 1.565", "H 0.044 3.690 1.154", "H 2.769 -0.198 2.238", "H 3.419 2.084 1.803", "H 2.430 1.494 3.924", "H 0.597 -1.816 1.002", "H 1.247 -0.937 -0.095", "H -2.089 -0.449 -0.122", "H -0.144 -2.350 -0.903", "H -1.129 -2.123 2.680", "H -0.003 -1.307 3.346", "H -1.895 2.205 -1.372", "H -1.248 0.897 -1.951", "H 0.239 -0.265 -2.999", "H 1.752 -0.641 -3.091"], "intermediate 1": ["O 1.534 0.387 -0.076", "Si 0.289 1.199 0.676", "O -1.037 0.283 1.185", "O 0.154 2.863 0.627", "O 1.043 1.160 2.222", "Si 2.494 0.720 2.824", "O 1.445 -2.335 0.341", "O -1.057 -0.958 -2.194", "P -1.752 -2.115 -1.493", "O -2.415 -1.553 -0.148", "O -0.655 -3.179 -1.028", "O -2.800 -2.855 -2.254", "O -2.906 2.640 -0.959", "O -0.606 1.291 -1.015", "O 1.533 -0.438 -2.684", "H 1.528 0.233 -1.052", "H -0.954 0.003 2.109", "H 0.506 3.280 1.426", "H 2.730 -0.742 2.700", "H 3.616 1.429 2.153", "H 2.521 1.071 4.267", "H 1.341 -2.512 1.288", "H 1.527 -1.354 0.271", "H -1.878 -0.861 0.337", "H 0.124 -2.813 -0.507", "H -3.122 2.900 -0.049", "H -3.633 2.052 -1.223", "H -1.462 1.806 -0.992", "H -0.813 0.407 -1.468", "H 0.607 -0.780 -2.596", "H 2.097 -1.227 -2.687"], "saddle 2": ["O -0.093 2.881 0.701", "Si -0.008 1.246 0.369", "O -1.301 0.236 0.790", "O 1.288 0.605 -0.505", "O 0.787 0.932 1.901", "Si 1.337 1.897 3.106", "O 0.924 -2.261 -0.473", "O -1.262 -0.455 -2.646", "P -2.186 -1.594 -2.144", "O -2.888 -1.071 -0.819", "O -1.266 -2.816 -1.739", "O -3.214 -2.056 -3.110", "O 0.891 -1.819 2.255", "O -0.820 1.472 -1.253", "O 1.507 -0.095 -3.227", "H -0.415 3.452 -0.010", "H -1.242 -0.138 1.682", "H 2.065 0.451 0.052", "H 1.971 1.015 4.119", "H 2.358 2.864 2.625", "H 0.242 2.653 3.766", "H 0.881 -2.239 0.515", "H 1.098 -1.327 -0.704", "H -2.284 -0.578 -0.176", "H -0.427 -2.590 -1.207", "H 1.717 -2.083 2.687", "H 0.929 -0.835 2.204", "H -1.675 1.927 -1.199", "H -1.046 0.466 -1.969", "H 0.578 -0.385 -3.283", "H 1.555 0.242 -2.307"], "intermediate 2": ["O 1.301 -1.747 -0.425", "Si 0.937 -0.136 -1.082", "O 1.760 0.556 0.226", "O 1.759 -0.432 -2.516", "O 0.475 1.472 -1.677", "Si 0.810 2.285 -3.058", "O -1.184 2.749 0.093", "O -1.892 -1.589 1.086", "P -1.186 -2.853 1.729", "O -0.294 -2.321 2.911", "O -0.242 -3.435 0.619", "O -2.155 -3.860 2.216", "O -1.730 1.105 2.240", "O 0.739 0.011 2.711", "O -0.707 -0.557 -0.949", "H 2.186 -1.824 -0.041", "H 1.797 1.522 0.176", "H 2.139 -1.320 -2.570", "H 0.279 1.599 -4.265", "H 2.267 2.509 -3.245", "H 0.150 3.613 -2.958", "H -1.983 2.979 -0.405", "H -0.592 2.309 -0.566", "H -0.106 0.521 2.630", "H 0.408 -2.745 0.182", "H -1.573 1.667 1.442", "H -1.996 0.234 1.891", "H 1.183 0.156 1.840", "H 0.163 -1.406 2.788", "H -1.293 0.132 -1.296", "H -1.418 -1.194 0.272"], "saddle 3": ["O 2.525 -0.822 1.463", "Si 1.419 -0.579 0.227", "O 0.291 -1.734 -0.236", "O 1.181 0.958 -0.432", "O 0.271 -0.027 1.608", "Si 0.598 0.046 3.235", "O 2.070 1.554 -2.955", "O -3.291 2.724 0.320", "P -2.222 1.766 -0.057", "O -1.954 0.637 0.972", "O -0.848 2.520 -0.275", "O -2.614 1.080 -1.431", "O -1.035 -0.764 -2.428", "O 2.574 -1.090 -0.961", "O -2.238 -2.097 0.867", "H 3.375 -1.171 1.161", "H -0.525 -1.851 0.301", "H 1.585 1.106 -1.320", "H 0.900 -1.287 3.806", "H 1.691 0.995 3.547", "H -0.652 0.549 3.861", "H 1.422 1.180 -3.573", "H 2.906 1.124 -3.196", "H -1.554 -1.474 -2.837", "H -0.030 1.910 -0.328", "H -0.854 0.342 1.272", "H -0.541 -1.196 -1.687", "H -1.993 0.363 -1.781", "H 2.211 -1.234 -1.845", "H -2.302 -2.403 1.784", "H -2.367 -1.124 0.918"], "the products' complex": ["O 2.007 -3.222 0.416", "Si 1.286 -1.753 0.408", "O 1.991 -0.724 -0.660", "O -0.256 -2.090 0.018", "O -1.816 0.096 -0.378", "Si -3.454 0.021 -0.116", "O -0.763 -0.178 3.067", "O 1.907 1.702 1.907", "P 0.852 2.346 0.884", "O -0.506 1.714 1.133", "O 1.383 1.889 -0.563", "O 0.949 3.829 0.970", "O 1.276 -0.963 -3.189", "O -0.471 1.073 -2.645", "O 1.432 -0.998 1.856", "H 2.942 -3.286 0.661", "H 1.827 -0.888 -1.636", "H -0.858 -1.324 -0.160", "H -3.740 -0.418 1.273", "H -3.990 -0.968 -1.077", "H -4.081 1.347 -0.344", "H -0.768 0.573 2.420", "H -1.567 -0.684 2.876", "H -1.285 0.755 0.188", "H 1.631 0.923 -0.609", "H 0.621 -0.220 -3.115", "H 1.925 -0.671 -3.846", "H 0.137 1.597 -2.089", "H -1.059 0.659 -1.978", "H 1.854 0.713 1.943", "H 0.594 -0.848 2.385"], "saddle 4": ["O 3.003 -0.450 1.299", "Si 1.947 -0.061 0.056", "O 0.902 -1.225 -0.544", "O 1.711 1.555 -0.401", "O 0.728 0.305 1.433", "Si 1.048 0.447 3.060", "O -2.587 -2.308 -2.163", "O -2.930 2.960 0.348", "P -1.800 2.114 -0.112", "O -1.510 0.855 0.745", "O -0.463 2.972 -0.126", "O -2.074 1.636 -1.593", "O -0.716 -0.321 -2.610", "O 3.085 -0.275 -1.231", "O -1.698 -1.841 0.397", "H 3.908 -0.627 1.004", "H 0.119 -1.473 -0.013", "H 2.182 1.781 -1.217", "H -0.221 0.925 3.665", "H 1.400 -0.855 3.671", "H 2.107 1.445 3.329", "H -2.342 -2.265 -1.207", "H -2.318 -3.193 -2.453", "H -1.384 -1.049 -2.598", "H 0.388 2.440 -0.242", "H -0.396 0.607 1.086", "H -0.048 -0.617 -1.948", "H -1.496 0.877 -1.959", "H 3.295 -1.197 -1.431", "H -1.997 -2.284 1.205", "H -1.843 -0.878 0.548"], "intermediate 3": ["O 2.969 -0.467 1.296", "Si 1.989 -0.091 0.000", "O 0.914 -1.225 -0.561", "O 1.711 1.522 -0.388", "O 0.700 0.282 1.476", "Si 1.050 0.398 3.113", "O -2.586 -2.313 -2.129", "O -2.981 3.030 0.255", "P -1.870 2.118 -0.137", "O -1.618 0.899 0.748", "O -0.514 2.968 -0.178", "O -2.134 1.628 -1.629", "O -0.723 -0.331 -2.646", "O 3.131 -0.292 -1.254", "O -1.647 -1.752 0.385", "H 3.895 -0.629 1.064", "H 0.114 -1.456 -0.039", "H 2.180 1.795 -1.192", "H -0.210 0.869 3.736", "H 1.407 -0.922 3.672", "H 2.119 1.388 3.357", "H -2.323 -2.229 -1.181", "H -2.314 -3.206 -2.389", "H -1.387 -1.061 -2.616", "H 0.320 2.421 -0.255", "H -0.257 0.563 1.181", "H -0.048 -0.614 -1.989", "H -1.543 0.883 -1.978", "H 3.364 -1.207 -1.460", "H -1.908 -2.187 1.209", "H -1.799 -0.782 0.527"], "saddle 5": ["O 2.477 -1.195 1.261", "Si 1.574 -0.576 0.023", "O 0.359 -1.506 -0.573", "O 1.348 1.074 -0.025", "O 0.205 -0.320 1.783", "Si 0.750 -0.117 3.342", "O 1.551 0.738 -3.514", "O -3.295 2.813 0.834", "P -2.279 1.832 0.357", "O -2.127 0.537 1.141", "O -0.854 2.564 0.331", "O -2.620 1.488 -1.166", "O -1.003 -0.135 -2.527", "O 2.648 -0.651 -1.280", "O -2.052 -2.066 0.496", "H 3.412 -1.342 1.051", "H -0.449 -1.749 -0.048", "H 1.811 1.509 -0.759", "H 1.152 -1.416 3.924", "H 1.885 0.832 3.389", "H -0.381 0.441 4.127", "H 0.618 0.524 -3.313", "H 2.041 0.258 -2.814", "H -1.499 -0.728 -3.112", "H -0.065 1.966 0.213", "H -0.712 0.050 1.554", "H -0.535 -0.724 -1.886", "H -1.999 0.856 -1.634", "H 2.899 -1.536 -1.583", "H -2.256 -1.113 0.672", "H -2.603 -2.311 -0.262"]}, "run_times": ["search by a learned potential (OrbMol-v2) plus a model of solvation (31 atoms): 753 s on 32 vCPUs (Intel Xeon).", "convergence of saddles, with the descents to their ends, by B3LYP-D4 in C-PCM water, in PySCF, 6 runs (31 atoms): 763 to 1,146 s each on 16 vCPUs (AMD EPYC, Intel Xeon).", "relaxation of the lowest candidates by B3LYP-D4 in C-PCM water, in PySCF, 7 runs (31 atoms): 54 to 939 s each on 16 vCPUs (AMD EPYC, Intel Xeon).", "vibrations by B3LYP-D4 in C-PCM water, in PySCF, 10 runs (31 atoms): 805 to 1,620 s each on 32 vCPUs (AMD EPYC, Intel Xeon).", "search by a learned potential (OrbMol-v2) plus a model of solvation, 2 runs (12 to 19 atoms): 74 to 856 s each on 16 vCPUs (AMD EPYC).", "relaxation of the lowest candidates by B3LYP-D4 in C-PCM water, in PySCF, 4 runs (3 to 12 atoms): 17 to 195 s each on 4 vCPUs (AMD EPYC).", "vibrations by B3LYP-D4 in C-PCM water, in PySCF, 4 runs (3 to 12 atoms): 7 to 177 s each on 4 vCPUs (AMD EPYC).", "relaxation of the lowest candidates by B3LYP-D4 in C-PCM water, in PySCF (19 atoms): 188 s on 8 vCPUs (AMD EPYC).", "vibrations by B3LYP-D4 in C-PCM water, in PySCF (19 atoms): 264 s on 16 vCPUs (AMD EPYC).", "search by a learned potential (OrbMol-v2) plus a model of solvation, 3 runs (3 to 9 atoms): 10 to 208 s each on 4 vCPUs (AMD EPYC).", "def2-TZVPD single points in PySCF, in four functionals in SMD water, and in ωB97M-V also in C-PCM and a vacuum, 10 runs (31 atoms): 840 to 1,168 s each on 8 vCPUs (AMD EPYC).", "def2-TZVPD single points in PySCF, in four functionals in SMD water, and in ωB97M-V also in C-PCM and a vacuum, 5 runs (3 to 19 atoms): 18 to 377 s each on 4 vCPUs (AMD EPYC, Intel Xeon)."]}